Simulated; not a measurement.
{"formula": "Bi3PoCl7", "space_group": "P3m1", "property": "Bader charges", "method": {"name": "r²SCAN+rVV10, with Bader's analysis of the density", "program": "our DFT code", "known_error": "In our tests on over 100 crystals, our DFT code's and VASP's mean charges of an element differed by 0.01 e in the median, and by about 0.3 e at most, in perchlorates, where our DFT code's match a calculation with all the electrons."}, "notes": ["A Bader charge is not an oxidation state: in a salt it's usually smaller, and in an alloy it also counts how the atoms share the space.", "Our own script averages the atoms' charges, and gives any maximum of the density on a bond between two like atoms of a non-metal or metalloid to those atoms.", "The values leave out spin–orbit coupling.", "The remaining notes are on the crystal's structure and ground state.", "Nearly all the compounds of Po from which the hull is built are copies of like elements' compounds, so a missing competing phase is likelier than usual.", "Without spin–orbit coupling, the gap in r²SCAN+rVV10 of a compound of Pb, Bi or Po can be far wider than the real one, as it is in PbTe and Bi₂Te₃.", "With spin–orbit coupling a gap in r²SCAN+rVV10 is usually too narrow, so it needn't be nearer the real one than the gap without."], "structure": {"cell": {"a": 8.165, "c": 6.292}, "sites": [["Bi", "3d", 0.1652, 0.8348, 0], ["Po", "1a", 0, 0, 0.3189], ["Cl", "1b", "1/3", "2/3", 0.7229], ["Cl", "3d", 0.4906, 0.5094, 0.2331], ["Cl", "3d", 0.8371, 0.1629, 0.7637]], "relaxed_in": "r²SCAN+rVV10", "starting_structure": "a guess, made by putting other elements into another crystal's structure, with its cell estimated from like compounds, by learned potentials and a fit to DFT's volumes"}, "values": {"mean_charges_e": {"Bi": 1.47, "Po": -0.19, "Cl": -0.6}, "mean_basin_volumes_Å3": {"Bi": 22.4, "Po": 44.1, "Cl": 34.4}}, "ground_state": {"method": "r²SCAN+rVV10", "program": "our DFT code", "energy_above_hull_meV_per_atom": 50, "magnetic_order": "none"}, "notes_on_the_results": {"notes": ["The basins leave out 3% of the cell, where the density is under 0.001 electrons per bohr³."]}, "run_times": {"this_property": ["Our DFT code, r²SCAN+rVV10 single point with Bader charges (11 atoms, 150 k-points): 44 s on 4 vCPUs (Intel Xeon)."]}}